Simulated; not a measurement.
{"material": "amorphous Ge₁₈Te₈₂", "nominal_atomic_percent": {"Ge": 18.0, "Te": 82.0}, "how_its_cells_were_made": "A learned potential (a NEP) cooled 6 melts of about 100 atoms (starting temperature 1200 K) at 0.7 K/ps, under 0.3 GPa, and another, PET-MAD, annealed them. VASP, in r²SCAN+rVV10 without spin, then relaxed each glass's atoms and volume at 0 K. The melts were cooled under a load, which was chosen to bring six trial glasses near their measured densities. So fast a quench leaves more disorder than a real glass has, and the composition may really crystallise or unmix.", "cell": "Number 1 of 6. One cell's values scatter about the glass's.", "atoms_in_the_cell": {"Ge": 18, "Te": 82}, "structure": {"method": "A learned potential's quench, last relaxed in r²SCAN+rVV10 by our DFT code.", "cubic_cell_side_angstrom": 15.25, "positions_angstrom": {"Ge": [[5.66, 11.13, 9.43], [2.77, 2.87, 11.83], [12.79, 14.37, 0.98], [0.64, 13.08, 2.75], [7.96, 0.93, 1.61], [12.64, 6.15, 2.71], [11.74, 5.64, 11.66], [8.42, 0.73, 12.49], [10.0, 9.63, 14.74], [2.71, 7.17, 3.82], [2.67, 8.87, 8.91], [9.59, 6.13, 5.28], [0.45, 11.93, 14.15], [12.99, 9.96, 2.72], [3.88, 5.58, 14.63], [7.14, 9.97, 13.21], [4.79, 10.01, 5.89], [4.6, 7.45, 12.1]], "Te": [[2.23, 14.28, 4.53], [9.33, 11.24, 12.76], [4.73, 1.32, 12.79], [7.79, 8.28, 15.07], [11.3, 0.93, 14.8], [15.03, 4.87, 2.0], [0.62, 9.69, 12.76], [0.7, 1.48, 10.97], [5.2, 6.48, 3.2], [8.11, 4.63, 3.55], [12.84, 5.38, 7.23], [9.72, 7.88, 3.13], [7.78, 15.08, 8.97], [11.77, 13.57, 7.62], [11.85, 3.09, 11.05], [4.28, 10.4, 2.37], [5.58, 3.48, 5.77], [2.51, 3.22, 4.95], [14.84, 3.46, 7.59], [13.5, 6.9, 10.17], [6.48, 9.49, 4.03], [4.04, 1.37, 0.41], [5.75, 5.23, 12.82], [12.28, 5.84, 14.24], [3.63, 13.92, 0.5], [13.13, 12.15, 14.82], [9.95, 14.68, 10.7], [8.12, 10.91, 7.62], [8.84, 13.46, 6.43], [13.95, 7.91, 4.35], [1.81, 5.77, 5.89], [15.04, 2.59, 4.41], [9.34, 1.13, 5.52], [9.23, 4.04, 7.93], [7.85, 12.32, 1.99], [5.07, 11.54, 13.43], [10.33, 9.92, 8.9], [14.37, 14.11, 8.86], [9.42, 4.73, 1.07], [3.84, 4.49, 1.78], [13.51, 2.6, 14.85], [2.36, 12.61, 7.66], [6.29, 0.73, 3.61], [6.77, 5.22, 7.55], [7.41, 3.05, 0.14], [13.96, 12.04, 4.27], [1.04, 7.3, 1.73], [13.53, 13.12, 11.33], [11.73, 1.04, 6.98], [5.17, 13.44, 3.0], [12.13, 8.72, 6.45], [9.56, 6.89, 8.76], [6.76, 1.91, 10.69], [3.8, 8.25, 14.47], [3.49, 3.73, 9.46], [12.38, 8.54, 14.45], [7.95, 14.22, 15.15], [2.44, 6.96, 10.68], [4.99, 12.51, 6.74], [2.08, 13.69, 13.1], [2.38, 9.75, 4.7], [14.88, 4.41, 10.33], [15.15, 0.07, 5.66], [10.79, 10.14, 4.4], [11.8, 4.51, 4.76], [1.7, 4.54, 13.55], [10.35, 1.28, 2.77], [3.05, 1.12, 8.63], [10.48, 11.44, 1.35], [5.33, 0.92, 7.0], [6.55, 8.77, 10.91], [2.74, 11.24, 10.09], [6.12, 13.04, 11.34], [4.92, 8.24, 7.75], [15.21, 0.01, 1.46], [13.71, 10.42, 11.07], [1.41, 11.05, 1.24], [11.86, 13.99, 3.45], [9.36, 6.66, 11.49], [9.77, 3.02, 12.96], [0.83, 8.73, 7.12], [0.09, 0.66, 13.68]]}}, "density": {"method": "The volume that VASP's r²SCAN+rVV10 gave after the learned potential's quench.", "known_error": "It was about 4% under the measured density in 32 chalcogenide glasses and films.", "g_per_cm3": 5.51}, "thermal_conductivity": {"method": "Calculated by the harmonic theory of Allen and Feldman, in r²SCAN+rVV10 without spin, by our plane-wave PAW DFT code. That relaxed the cell's atoms again at its volume, to 0.003 eV/Å, and found its force constants by perturbation theory, at 300 eV and Γ. They were interpolated to 4×4×4 wavevectors. The long-ranged forces of the Born charges are left out in this cell, where the filled and empty levels at that k-point, which may be a defect's, lie within 0.5 eV, and the levels there are smeared by 0.05 eV. A mode's diffusivity sums its couplings to the others by the heat flux, and we gave that sum's delta function a Gaussian's standard deviation of 0.26 meV, which is four spacings of the lower half of the modes. The modes have Bose–Einstein statistics, and the structure is frozen at every temperature. Anharmonicity, the long free paths of sound waves, any electrons' heat and a film's interfaces are left out.", "known_error": "It usually reads low, and it failed its check on changes. For about 35 chalcogenide glasses and films at room temperature, it gave a median of about 0.75 of the measured value, and 0.6 to 1.15 for eight in ten. Most bulk selenides read about 0.7, as did Ge₂Sb₂Te₅, the best-measured film, while one laboratory's films and two Te-rich glasses mostly read high. It followed the changes among bulk Ge–Ga–Se glasses, but among like tellurides it did worse than assuming none. Other temperatures are unchecked, and many such glasses soften or crystallise below 600 K.", "at_300_k_w_per_m_k": 0.122, "along_x_y_and_z_at_300_k_w_per_m_k": [0.121, 0.119, 0.127], "by_temperature_w_per_m_k": {"100 K": 0.117, "150 K": 0.12, "200 K": 0.121, "250 K": 0.122, "300 K": 0.122, "400 K": 0.123, "500 K": 0.123, "600 K": 0.123}}, "run_times": ["r²SCAN+rVV10 relaxation, perturbation theory and Allen–Feldman sums in our DFT code (100 atoms): 3,578 s on 16 vCPUs (AMD EPYC)."]}